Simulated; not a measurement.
{"formula": "Ba4As2O", "space_group": "I4/mmm", "property": "dielectric response", "method": {"name": "r²SCAN perturbation theory for the field, and r²SCAN+rVV10 finite displacements for the vibrations, at 0 K", "program": "dft", "known_error": "In our tests against measurements, in r²SCAN, electronic permittivities of main-group and closed-shell compounds were typically 4% too high (65 crystals)."}, "notes": ["In our tests on crystals that have gaps under 1.5 eV and no Pb or Bi, the electronic permittivity was up to 40% off.", "The indices and the reflectance, at normal incidence, hold well below the gap and above the vibrations, and the polarisability is by Clausius and Mossotti's relation. A single permittivity is a mean over directions, and the single index and the reflectance follow from the mean electronic permittivity. The principal indices are listed lowest first, and the birefringence is their spread.", "Tensors have x along a and y in the plane of a and b, and a Born tensor is that of the atom at its site's listed position, with a row for each direction of the field. An element's sites are numbered in the structure's order.", "The listed frequencies are harmonic, at Γ and transverse, with each degenerate set given once, and a negative one is imaginary. Stability away from Γ wasn't calculated."], "caution": "Some of these results are doubtful; see the notes after them.", "values": {"static_permittivity": null, "electronic_permittivity": 7.67, "ionic_permittivity": null, "refractive_index": 2.77, "principal_refractive_indices": [2.702, 2.803, 2.803], "birefringence": 0.101, "reflectance_below_the_gap": 0.22, "electronic_polarisability_Å3_per_formula_unit": 37.4, "static_permittivity_tensor": null, "electronic_permittivity_tensor": [[7.86, 0, 0], [0, 7.86, 0], [0, 0, 7.3]], "born_charges_e": [{"site": "Ba1", "mean": 2.65, "tensor": [[2.87, 0, 0], [0, 2.84, 0], [0, 0, 2.25]]}, {"site": "Ba2", "mean": 2.59, "tensor": [[2.55, 0, 0], [0, 2.55, 0], [0, 0, 2.68]]}, {"site": "As", "mean": -3.65, "tensor": [[-3.68, 0, 0], [0, -3.68, 0], [0, 0, -3.59]]}, {"site": "O", "mean": -3.18, "tensor": [[-3.44, 0, 0], [0, -3.44, 0], [0, 0, -2.66]]}], "infrared_active_frequencies_cm-1": [-94, 30, 76, 102, 112, 146, 258], "permittivity_that_each_adds": null, "other_optical_frequencies_cm-1": [38, 61, 81, 97, 147], "highest_polar_longitudinal_frequency_cm-1": 301}, "structure": {"cell": {"a": 5.134, "c": 17.242}, "sites": [["Ba", "4c", 0, 0.5, 0], ["Ba", "4e", 0, 0, 0.175], ["As", "4e", 0, 0, 0.364], ["O", "2a", 0, 0, 0]], "relaxed_in": "r²SCAN+rVV10", "starting_structure": "a calculated one from the Materials Project"}, "ground_state": {"method": "r²SCAN+rVV10", "program": "dft", "energy_above_hull_meV_per_atom": 0, "magnetic_order": "none"}, "notes_on_the_results": {"notes": ["The least direct gap is only 0.94 eV in r²SCAN, whose gaps are usually too narrow, so the electronic permittivity and the figures that follow from it may be too large. In our tests r²SCAN's ε∞ was 7% above measurement in GaAs, but 29% in Cu₂O, whose band edge has d states.", "The static permittivity is too unsure to count as a result. A vibration at Γ is imaginary, at 94i cm⁻¹, so in r²SCAN+rVV10 the crystal would distort, unless zero-point motion or heat holds it. The ions' response holds only at a minimum. Moving the atoms along the vibration at 94i cm⁻¹ would lower the space group to I4mm. From the electrons and the real vibrations alone, the static permittivity would be 51.3 in the plane of a and b and 12.6 along c, with a mean of 38.4.", "The lowest optical vibration's kinetic energy is 80% O and 18% Ba, and the highest one's 87% O and 13% Ba.", "By site, the lowest vibration's kinetic energy is 80% O and 17% Ba2.", "The structure's symmetry forbids piezoelectricity.", "The remaining notes are on the crystal's structure and ground state.", "At its size, the gap in r²SCAN+rVV10 is typically 20 to 40% too narrow, by our tests, and can be under half the real one."]}, "run_times": {"this_property": ["r²SCAN+rVV10 finite-difference Γ-point phonons with their ground state (7 atoms, 100 k-points): 2.3 min on 16 vCPUs (AMD EPYC).", "r²SCAN DFPT permittivity and Born charges with their ground state (7 atoms, 100 k-points, 240-point k-mesh for the field's response in a reduced basis): 76 s on 16 vCPUs (AMD EPYC).", "Together these used 57 vCPU-minutes."]}}